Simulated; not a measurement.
{"formula": "MgCdPu2O8", "space_group": "Cmmm", "property": "orbital make-up of the electronic states", "method": {"name": "r²SCAN+U (U = 1 eV on Pu), with Löwdin's projections of the states", "program": "dft", "known_error": "We haven't tested it with a U on an f shell, and without a U another choice of orbitals often changes a share by 10 to 60% of itself, and typically moves a centre by 0.1 eV, or by 0.3 for an early metal's d and 0.7 for a metal's p."}, "notes": ["The DFT code projects the states on free atoms' orbitals, made orthogonal by Löwdin's method, and our own script averages over energy, so counts and shares are approximate.", "A shell's centre is the mean energy of the middle 80% of its filled states, over all its element's atoms, and its marks are the means around their 10% and 90% points. Its count includes its share of the bonds, so a formally empty shell has one too.", "What a shell has below the lowest energy that is counted, as in the 2s bands of N, O and F, is left out, so its count can be short.", "In our tests against measurement (in arXiv:1505.05245 and arXiv:2007.11150), r²SCAN put the d states of Zn and Cd 1.6 to 3.2 eV too high.", "Energies are from the valence-band top, and states are counted down to −12 eV, or −17 for Cd 4d. A shell may have gaps between its marks, so its centre is a mean and needn't be a level. Weight in a distant band can pull a mark far out, and the centre too.", "The U lowers the filled states of the shell that it acts on and raises the empty ones, so these figures depend on its size.", "In reality the 5f states of Pu are much changed by spin–orbit coupling and by correlation, which are left out, so their figures are only a rough guide.", "The shares of the highest filled and the lowest empty state are means over any states that are degenerate with them. Those within 0.3 eV can differ, since a flatter band nearby can outweigh that state.", "The rest of the states lies in shells that aren't named, such as most elements' outer s, or in no orbital, as between the atoms. Most metals' empty p shells aren't projected on, so their neighbours' counts and shares take in part of that weight.", "The d shell of Pu is wide enough to take in part of the neighbours' states, so its weight in the filled states can be too high.", "The remaining notes are on the crystal's structure and ground state.", "r²SCAN+U can choose the wrong magnetic order, or give one to a crystal that really has none."], "caution": "The crystal's structure or ground state is in some doubt; see the notes after the results.", "structure": {"cell": {"a": 6.613, "b": 6.822, "c": 6.969}, "sites": [["Mg", "2a", 0, 0, 0], ["Cd", "2d", 0, 0, 0.5], ["Pu", "4l", 0, 0.5, 0.2446], ["O", "4i", 0, 0.3048, 0], ["O", "4j", 0, 0.3157, 0.5], ["O", "8o", 0.2129, 0, 0.2345]], "relaxed_in": "r²SCAN+U (U = 1 eV on Pu)", "starting_structure": "a calculated one from the Alexandria database"}, "values": {"filled_shells": {"Cd 4d": {"electrons_per_atom": 9.9, "centre_eV": -6.78, "lower_mark_eV": -7.0, "upper_mark_eV": -4.8}, "Pu 6d": {"electrons_per_atom": 1.5, "centre_eV": -3.73, "lower_mark_eV": -5.2, "upper_mark_eV": -2.0}, "Pu 5f": {"electrons_per_atom": 4.7, "centre_eV": -2.05, "lower_mark_eV": -3.6, "upper_mark_eV": -0.5}, "O 2p": {"electrons_per_atom": 4.6, "centre_eV": -2.73, "lower_mark_eV": -4.7, "upper_mark_eV": -0.9}}, "shares_within_0.3_eV_of_the_valence_band_top_percent": {"Pu 5f": 57, "O 2p": 38, "Pu 6d": 1, "the rest": 3}, "shares_within_0.3_eV_of_the_conduction_band_bottom_percent": {"Pu 5f": 76, "O 2p": 20, "Pu 6d": 1, "the rest": 3}, "shares_of_the_highest_filled_state_percent": {"O 2p": 49, "Pu 5f": 46, "Pu 6d": 1, "Cd 4d": 1, "the rest": 3}, "shares_of_the_lowest_empty_state_percent": {"Pu 5f": 79, "O 2p": 17, "Pu 6d": 2, "the rest": 2}}, "ground_state": {"method": "r²SCAN+U", "program": "dft", "energy_above_hull_meV_per_atom": 80, "magnetic_order": "antiferromagnetic"}, "notes_on_the_results": {"notes": ["The remaining notes are on the crystal's structure and ground state.", "The ground state's moments on plutonium are the spins alone, without the orbital moments that spin–orbit coupling brings. The real moments on plutonium, and their order, may be quite different, or they may vanish.", "An order of the f orbitals strains the crystal by up to 0.7% and shifts atoms by up to 0.06 Å, which is averaged out in the structure that is given.", "The electrons with a U may settle in several states, and this is the lowest that a search found in this cell."]}, "run_times": {"this_property": ["r²SCAN+U single point with density of states (24 atoms, 72 k-points, 576-point k-mesh for the density of states, spin-polarised): 2.0 min on 16 vCPUs (Intel Xeon)."]}}